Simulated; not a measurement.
{"formula": "ZnAu2O4", "space_group": "I4_1/amd", "property": "orbital make-up of the electronic states", "method": {"name": "r²SCAN, with Löwdin's projections of the states", "program": "our DFT code", "known_error": "In our tests on 61 crystals, our DFT code and VASP agreed within 0.05 eV on a centre and 1 point on a share nine times in ten, but another choice of orbitals often changes a share by 10 to 60% of itself, and typically moves a centre by 0.1 eV, or by 0.3 for an early metal's d and 0.7 for a metal's p."}, "notes": ["Our DFT code projects the states on free atoms' orbitals, made orthogonal by Löwdin's method, and our own script averages over energy, so counts and shares are approximate.", "A shell's centre is the mean energy of the middle 80% of its filled states, over all its element's atoms, and its marks are the means around their 10% and 90% points. Its count includes its share of the bonds, so a formally empty shell has one too.", "What a shell has below the lowest energy that is counted, as in the 2s bands of N, O and F, is left out, so its count can be short.", "In our tests against measurement (in arXiv:1505.05245 and arXiv:2007.11150), r²SCAN put the d states of Zn and Cd 1.6 to 3.2 eV too high.", "Energies are from the valence-band top, and states are counted down to −12 eV, or −17 for Zn 3d. A shell may have gaps between its marks, so its centre is a mean and needn't be a level. Weight in a distant band can pull a mark far out, and the centre too.", "The shares of the highest filled and the lowest empty state are means over any states that are degenerate with them. Those within 0.3 eV can differ, since a flatter band nearby can outweigh that state.", "The rest of the states lies in shells that aren't named, such as most elements' outer s, or in no orbital, as between the atoms. Most metals' empty p shells aren't projected on, so their neighbours' counts and shares take in part of that weight.", "These states are calculated without spin–orbit coupling, which would split Au 5d.", "The remaining notes are on the crystal's structure and ground state.", "The gap of an oxide of Zn, Cd, In or tetravalent Sn in r²SCAN is often half the real one."], "values": {"filled_shells": {"Zn 3d": {"electrons_per_atom": 9.9, "centre_eV": -5.12, "lower_mark_eV": -6.6, "upper_mark_eV": -3.2}, "Au 5d": {"electrons_per_atom": 8.8, "centre_eV": -4.12, "lower_mark_eV": -7.1, "upper_mark_eV": -1.4}, "O 2p": {"electrons_per_atom": 5.0, "centre_eV": -3.61, "lower_mark_eV": -7.1, "upper_mark_eV": -0.8}}, "shares_within_0.3_eV_of_the_valence_band_top_percent": {"O 2p": 69, "Au 5d": 26, "Zn 3d": 3, "the rest": 2}, "shares_within_0.3_eV_of_the_conduction_band_bottom_percent": {"Au 5d": 45, "O 2p": 35, "the rest": 20}, "shares_of_the_highest_filled_state_percent": {"O 2p": 65, "Au 5d": 27, "Zn 3d": 5, "the rest": 3}, "shares_of_the_lowest_empty_state_percent": {"Au 5d": 45, "O 2p": 33, "the rest": 21}}, "structure": {"origin_choice": 2, "cell": {"a": 5.85, "c": 11.588}, "sites": [["Zn", "4a", 0, 0.75, 0.125], ["Au", "8d", 0, 0, 0.5], ["O", "16h", 0, 0.0238, 0.221]], "relaxed_in": "r²SCAN", "starting_structure": "a guess, made by putting other elements into another crystal's structure, and relaxing or resizing it with learned potentials"}, "ground_state": {"method": "r²SCAN", "program": "our DFT code", "energy_above_hull_meV_per_atom": 91, "magnetic_order": "none"}, "notes_on_the_results": {"notes": ["The remaining notes are on the crystal's structure and ground state.", "The crystal lies 91 meV per atom above another structure of this formula, one from our own calculations in space group C2/m."]}, "run_times": {"this_property": ["Our DFT code, r²SCAN single point with density of states (14 atoms, 5×5×5 k-mesh, 11×11×11 k-mesh for the density of states): 16 s on 16 vCPUs (AMD EPYC)."]}}